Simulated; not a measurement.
{"formula": "Ba3Cu3Ga8", "space_group": "Immm", "property": "electric field gradients and quadrupole couplings", "method": {"name": "r²SCAN", "program": "dft", "known_error": "In our tests on 74 crystals, 83 quadrupole couplings of various elements lay typically 10% from the measured ones, and within 25% four times in five, though small ones can be far off."}, "notes": ["The gradients are for atoms at rest. Vzz is the tensor's principal value of largest size. A coupling is the size of eQVzz/h, for the isotope's tabulated quadrupole moment Q (Stone, IAEA, INDC(NDS)-0833, 2021). A site's number counts its element's sites in the structure's order."], "caution": "Some of these results are doubtful; see the notes after them.", "structure": {"cell": {"a": 4.31, "b": 11.598, "c": 12.311}, "sites": [["Ba", "2a", 0, 0, 0], ["Ba", "4i", 0, 0, 0.2945], ["Cu", "2d", 0.5, 0, 0.5], ["Cu", "4h", 0, 0.217, 0.5], ["Ga", "8l", 0, 0.3057, 0.1089], ["Ga", "8l", 0, 0.3178, 0.3251]], "relaxed_in": "r²SCAN", "starting_structure": "a calculated one from the Alexandria database"}, "values": {"sites": {"Ba1": {"Vzz_1e21_V_per_m2": 11.2, "asymmetry": 0.87, "isotope": "137Ba", "quadrupole_coupling_size_MHz": 64.0, "highest_NQR_line_MHz": 35.8}, "Ba2": {"Vzz_1e21_V_per_m2": 13.5, "asymmetry": 0.4, "isotope": "137Ba", "quadrupole_coupling_size_MHz": 77.1, "highest_NQR_line_MHz": 39.5}, "Cu1": {"Vzz_1e21_V_per_m2": 4.05, "asymmetry": 0.27, "Vzz_axis": "along a", "isotope": "63Cu", "quadrupole_coupling_size_MHz": 21.6, "highest_NQR_line_MHz": 10.9}, "Cu2": {"Vzz_1e21_V_per_m2": 2.57, "asymmetry": 0.1, "Vzz_axis": "along b", "isotope": "63Cu", "quadrupole_coupling_size_MHz": 13.7, "highest_NQR_line_MHz": 6.84}, "Ga1": {"Vzz_1e21_V_per_m2": -2.89, "asymmetry": 0.28, "isotope": "69Ga", "quadrupole_coupling_size_MHz": 11.9, "highest_NQR_line_MHz": 6.04}, "Ga2": {"Vzz_1e21_V_per_m2": -6.06, "asymmetry": 0.26, "isotope": "69Ga", "quadrupole_coupling_size_MHz": 25.0, "highest_NQR_line_MHz": 12.7}}}, "ground_state": {"method": "r²SCAN", "program": "dft", "energy_above_hull_meV_per_atom": 107, "magnetic_order": "none"}, "notes_on_the_results": {"notes": ["By Löwdin's projections, Cu1's d orbitals hold 9.74 electrons, and dxy + dx²−y² − (dxz + dyz)/2 − dz² is −0.08, with z along the axis of Vzz; Cu2's d orbitals hold 9.71 electrons, and dxy + dx²−y² − (dxz + dyz)/2 − dz² is −0.09, with z along the axis of Vzz. These counts move charge from anions to cations, so they compare only between sites with like neighbours, and to about 0.03 electron. A positive imbalance makes Vzz more positive, but uneven p orbitals, which aren't counted, often outweigh it.", "At Ba1, Ba2, Ga1 and Ga2, a coarser mesh of k-points may change the gradient by up to a quarter, or by 0.04 × 10²¹ V/m² where it is small.", "Where the asymmetry is near 1, Vzz's sign and axis say little."]}, "run_times": {"this_property": ["r²SCAN single point with electric field gradients, 2 runs (14 atoms): 25 s (288 k-points) and 46 s (640 k-points) on 16 vCPUs (Intel Xeon).", "r²SCAN single point (14 atoms, 288 k-points): 27 s on 16 vCPUs (Intel Xeon).", "Together these used 26 vCPU-minutes."]}}